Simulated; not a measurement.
{"formula": "CsNdP4O12", "space_group": "P2_1", "property": "band gap", "method": {"name": "HSE06, without phonons or spin–orbit coupling", "program": "our DFT code"}, "notes": ["Real 4f levels can lie within the gap, and absorb light below it.", "Coordinates of k are in the reciprocal axes of the conventional cell.", "The remaining notes are on the crystal's structure and ground state.", "A real form can lie above another if it is made at high pressure or temperature. DFT can also misrank two forms, as r²SCAN puts rutile above anatase, and hcp Co above bcc.", "Nd is calculated as trivalent, with its 4f electrons held in the core, so their moment and levels are left out. Its PAW file is pslibrary's, regenerated with an added f projector that was set by agreement with VASP."], "structure": {"cell": {"a": 7.165, "b": 9.234, "c": 8.832, "beta": 99.6}, "sites": [["Cs", "2a", 0.1704, 0.0002, 0.1759], ["Nd", "2a", 0.2989, 0.1646, 0.6973], ["P", "2a", 0.1453, 0.5369, 0.5427], ["P", "2a", 0.1927, 0.5919, 0.2267], ["P", "2a", 0.4164, 0.3915, 0.0699], ["P", "2a", 0.4405, 0.773, 0.6256], ["O", "2a", 0.0091, 0.1369, 0.8164], ["O", "2a", 0.0405, 0.1116, 0.4918], ["O", "2a", 0.1579, 0.4004, 0.632], ["O", "2a", 0.225, 0.4653, 0.1099], ["O", "2a", 0.2247, 0.5054, 0.3867], ["O", "2a", 0.2919, 0.6467, 0.6386], ["O", "2a", 0.3455, 0.702, 0.2335], ["O", "2a", 0.3466, 0.9157, 0.5937], ["O", "2a", 0.36, 0.3194, 0.9204], ["O", "2a", 0.4244, 0.9972, 0.9087], ["O", "2a", 0.4216, 0.2198, 0.4696], ["O", "2a", 0.4532, 0.2671, 0.198]], "relaxed_in": "r²SCAN", "starting_structure": "a calculated one from the Materials Project"}, "values": {"band_gap_eV": 7.17, "gap_type": "indirect", "valence_top_at": "zone-boundary point k = (0.5, 0, 0)", "conduction_bottom_at": "Γ", "least_direct_gap_eV": 7.21, "least_direct_gap_at": "Γ"}, "ground_state": {"method": "r²SCAN", "program": "our DFT code", "energy_above_hull_meV_per_atom": 7, "band_gap_eV": 6.09, "magnetic_order_without_4f_moments": "none"}, "notes_on_the_results": {"notes": ["The remaining notes are on the crystal's structure and ground state.", "The crystal lies 7 meV per atom above another structure of this formula, a measured one (COD 1541197) in space group P2_1/c."], "on_the_method": {"known_error": "In our tests on 19 crystals other than halides to which it gave over 6 eV, HSE06 missed the measured gap, mostly an edge of absorption, by 0.65 eV on average, and was usually too narrow."}}, "run_times": {"this_property": ["Our DFT code, HSE06 single point with band energies (36 atoms, 12 k-points, bands at 6 k-points): 5.8 min on 16 vCPUs (AMD EPYC)."]}}